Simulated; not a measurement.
{"formula": "Tl2MnBr5", "space_group": "Cm", "property": "electric field gradients and quadrupole couplings", "method": {"name": "r²SCAN+U+rVV10 (U = 1.7 eV on Mn)", "program": "dft", "known_error": "In our tests on 74 crystals, none a known magnet or with a U, 83 quadrupole couplings lay typically 10% from the measured ones, but small ones can be far off, and in four salts with nearly degenerate d orbitals Fe's Mössbauer splittings were mostly 1.6 to 3 times too large."}, "notes": ["The gradients are for atoms at rest. Vzz is the tensor's principal value of largest size. A coupling is the size of eQVzz/h, for the isotope's tabulated quadrupole moment Q (Stone, IAEA, INDC(NDS)-0833, 2021). A site's number counts its element's sites in the structure's order.", "Spin–orbit coupling is left out, which can move the gradients at and beside Tl. In our tests it moved some heavy elements' by next to nothing, and Bi's in Bi₂Se₃ by over half.", "We haven't compared a gradient at Tl1 and Tl2 with measurement, so the known error doesn't cover it.", "The gradients are those of the magnetic state, whose order, uneven filling of the orbitals or slight distortion can give a site a gradient or an asymmetry that the structure's symmetry forbids. Where it makes a site's atoms differ, the largest is given. An NQR line leaves out the hyperfine field of that order, which would split it.", "The remaining notes are on the crystal's structure and ground state.", "In our tests on five chlorides and bromides, the gap in r²SCAN with a U was up to 1.5 eV too narrow.", "r²SCAN+U+rVV10 can choose the wrong magnetic order, or give one to a crystal that really has none."], "caution": "The crystal's structure or ground state is in some doubt; see the notes after the results.", "structure": {"cell": {"a": 11.669, "b": 7.47, "c": 7.697, "beta": 128.66}, "sites": [["Tl", "2a", 0, 0, 0], ["Tl", "2a", 0.4981, 0, 0.4499], ["Mn", "2a", 0.2217, 0, 0.6822], ["Br", "2a", 0.9509, 0, 0.3828], ["Br", "4b", 0.2413, 0.2307, 0.9299], ["Br", "4b", 0.2826, 0.232, 0.5215]], "relaxed_in": "r²SCAN+U+rVV10 (U = 1.7 eV on Mn)", "starting_structure": "a calculated one from the Open Quantum Materials Database"}, "values": {"sites": {"Tl1": {"Vzz_1e21_V_per_m2": -6.03, "asymmetry": 0.6}, "Tl2": {"Vzz_1e21_V_per_m2": 3.21, "asymmetry": 0.51}, "Mn": {"Vzz_1e21_V_per_m2": -1.08, "asymmetry": 0.02, "isotope": "55Mn", "quadrupole_coupling_size_MHz": 8.59, "highest_NQR_line_MHz": 2.58}, "Br1": {"Vzz_1e21_V_per_m2": 11.3, "asymmetry": 0.2, "Vzz_axis": "towards a neighbouring Mn", "isotope": "79Br", "quadrupole_coupling_size_MHz": 84.3, "highest_NQR_line_MHz": 42.4}, "Br2": {"Vzz_1e21_V_per_m2": 25.4, "asymmetry": 0.14, "Vzz_axis": "towards a neighbouring Mn", "isotope": "79Br", "quadrupole_coupling_size_MHz": 190, "highest_NQR_line_MHz": 95.2}, "Br3": {"Vzz_1e21_V_per_m2": 26.1, "asymmetry": 0.11, "Vzz_axis": "towards a neighbouring Mn", "isotope": "79Br", "quadrupole_coupling_size_MHz": 195, "highest_NQR_line_MHz": 97.5}}}, "ground_state": {"method": "r²SCAN+U+rVV10", "program": "dft", "energy_above_hull_meV_per_atom": 93, "magnetic_order": "ferromagnetic"}, "notes_on_the_results": {"notes": ["By Löwdin's projections, Br1's p orbital along the axis of Vzz holds 1.78 electrons, and the two across it 1.84 each on average; Br2's p orbital along the axis of Vzz holds 1.67 electrons, and the two across it 1.85 each on average; Br3's p orbital along the axis of Vzz holds 1.66 electrons, and the two across it 1.85 each on average. These counts move charge from anions to cations, so they compare only between sites with like neighbours, and to about 0.03 electron. In our tests an imbalance of under 0.2 electron followed the gradient poorly.", "The remaining notes are on the crystal's structure and ground state.", "The crystal's relaxation began in space group I4mm with 8 atoms in the primitive cell, and didn't keep that symmetry.", "The electrons with a U may settle in several states, and this is the lowest that a search found in this cell."]}, "run_times": {"this_property": ["r²SCAN+U+rVV10 single point with electric field gradients (32 atoms, 64 k-points, spin-polarised): 6.2 min on 16 vCPUs (Intel Xeon).", "r²SCAN+U+rVV10 single point (32 atoms, 64 k-points, spin-polarised): 6.4 min on 16 vCPUs (Intel Xeon).", "Together these used 3.4 vCPU-hours."]}}